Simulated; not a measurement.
{"material": "amorphous Hf₀.₅Y₀.₅O₁.₀₇N₀.₄₆ on 4H-SiC", "family": "amorphous insulators on GaN and silicon carbide", "design": {"channel": "4H-SiC", "host": "Hf", "guest": "Y", "share": 0.5, "nitrogen": 0.3}, "what": "one cell of amorphous Hf₀.₅Y₀.₅O₁.₀₇N₀.₄₆", "formula": "Hf20Y20N18O43", "method": "Quenched from the melt with the learned potential PET-MAD, which also gave the vibrations, and relaxed with its cell in r²SCAN (our DFT code). The gap with vibrations is from one snapshot, so its difference from the gap at rest is noisy. A gap is at Γ. It passes over one filled level for every 20 anions, and up to as many empty ones that are spread over fewer than ten atoms. The optical permittivity is from r²SCAN in VASP.", "check_against_measurements": {"summary": "Barriers for holes were compared with 18 photoemission values from three groups, mostly of simple oxides on GaN. A change of insulator within one group's values was 0.63 eV off, against 1.03 eV for predicting no change, but among the metal oxides alone it was hardly better than predicting no change. Barriers for electrons failed the same check (1.6 eV off, no better than no change), and oxynitrides, the interface's own dipole and the other properties are unchecked.", "properties": {"barrier for holes": {"bar": "missed, with an error in a change of 0.63 eV, where 0.5 was allowed and predicting no change gives 1.03", "least_change_taken_as_resolved": "0.65 eV"}}, "failed": {"barrier for electrons": "an error in a change of 1.63 eV, against a bar of 0.50 and 1.60 for predicting no change"}}, "known_limit": "Against 12 measured cases on GaN and SiC, ten of this method's conduction edges were within about 0.8 eV, as often high as low. MgO's was about 3 eV too low, and that of an oxide of Al and Ti 1.5 eV too high. So a change in the barrier for electrons between insulators was no better than predicting none.", "caveats": ["By our own rule, a cell is partly crystallised if its cations' strongest Bragg peak is over half a perfect crystal's. Glassy ones have 0.15 to 0.4 of it, and some lie between.", "The hybrid's gaps of these glasses can miss those of real films by about 2 eV either way. Silica's is 9.9 eV against a measured 8.9 (Afanas'ev and Stesmans, 2000), and MgO's barriers on GaN are 2.3 eV for holes and 0.1 for electrons, against a measured 1.2 and 2.8 (Supardan and colleagues, 2019)."], "quench_ps": 13.8, "partly_crystallised": false, "density_g_cm3": 7.162, "optical_permittivity_zz": 4.608, "gap_ev": {"r2scan": 3.386, "hse06": 4.151, "dielectric_dependent_pbe0": 4.63, "dielectric_dependent_pbe0_with_vibrations": 4.042}, "cations": {"Hf": {"anions_around": 5.7, "median_bond_angstrom": 2.116}, "Y": {"anions_around": 6.5, "median_bond_angstrom": 2.327}}, "largest_force_left_ev_angstrom": 0.06, "structure_from_learned_potential": {"lattice_angstrom": [[11.342, 0.0, 0.0], [0.0, 11.342, 0.0], [0.0, 0.0, 11.342]], "sites_fractional": [["O", 0.6919, 0.3012, 0.504], ["N", 0.3901, 0.2185, 0.8406], ["Y", 0.4844, 0.6681, 0.0133], ["N", 0.5776, 0.6244, 0.1808], ["Hf", 0.5009, 0.4874, 0.2541], ["Y", 0.924, 0.5772, 0.0682], ["N", 0.8332, 0.6639, 0.456], ["Y", 0.7746, 0.4841, 0.5634], ["O", 0.8388, 0.4941, 0.2294], ["O", 0.3226, 0.7795, 0.0424], ["Hf", 0.9678, 0.7592, 0.8048], ["O", 0.7561, 0.9885, 0.4911], ["Y", 0.1695, 0.8729, 0.4011], ["O", 0.8469, 0.3421, 0.7153], ["N", 0.0927, 0.4748, 0.1522], ["Hf", 0.777, 0.0986, 0.092], ["Hf", 0.966, 0.9869, 0.6136], ["Hf", 0.5118, 0.2028, 0.1714], ["N", 0.9011, 0.5993, 0.7082], ["Hf", 0.1549, 0.8513, 0.9859], ["O", 0.5924, 0.0234, 0.7571], ["Y", 0.0555, 0.2598, 0.4677], ["Y", 0.2352, 0.7747, 0.6751], ["Hf", 0.0466, 0.3238, 0.0326], ["O", 0.3888, 0.8604, 0.7548], ["O", 0.6294, 0.5388, 0.6898], ["O", 0.0917, 0.0735, 0.7114], ["O", 0.4708, 0.0567, 0.2712], ["N", 0.8477, 0.7126, 0.929], ["N", 0.1696, 0.2383, 0.1364], ["Y", 0.4926, 0.6786, 0.7196], ["N", 0.1792, 0.0345, 0.9845], ["N", 0.3959, 0.2849, 0.3299], ["Hf", 0.536, 0.13, 0.892], ["N", 0.0771, 0.8391, 0.5928], ["O", 0.0572, 0.7153, 0.0619], ["O", 0.9378, 0.4378, 0.9339], ["O", 0.1276, 0.5898, 0.6148], ["O", 0.9555, 0.202, 0.3037], ["N", 0.8563, 0.8354, 0.6675], ["Y", 0.2058, 0.6713, 0.186], ["Hf", 0.732, 0.8165, 0.5163], ["Hf", 0.2629, 0.4917, 0.539], ["Hf", 0.4698, 0.9541, 0.6307], ["N", 0.5724, 0.8139, 0.5932], ["O", 0.3295, 0.7864, 0.2958], ["O", 0.6377, 0.7789, 0.3663], ["Y", 0.3508, 0.9402, 0.1701], ["O", 0.2177, 0.162, 0.5067], ["Hf", 0.3581, 0.1253, 0.403], ["Y", 0.4538, 0.732, 0.4268], ["O", 0.4655, 0.1221, 0.5486], ["O", 0.1495, 0.8811, 0.1707], ["O", 0.1439, 0.7416, 0.839], ["O", 0.6438, 0.5005, 0.393], ["O", 0.096, 0.6854, 0.3763], ["O", 0.8607, 0.0657, 0.7615], ["O", 0.9088, 0.1461, 0.5313], ["Y", 0.7331, 0.9063, 0.8211], ["Hf", 0.0256, 0.0885, 0.8775], ["O", 0.6059, 0.3483, 0.2196], ["O", 0.8975, 0.9845, 0.1945], ["O", 0.9166, 0.4049, 0.4531], ["Hf", 0.2789, 0.1908, 0.9866], ["N", 0.6419, 0.198, 0.0244], ["O", 0.0031, 0.973, 0.4171], ["Y", 0.0077, 0.5187, 0.3312], ["O", 0.3389, 0.8977, 0.5153], ["Hf", 0.2516, 0.3746, 0.2188], ["Y", 0.0817, 0.0697, 0.1843], ["O", 0.4276, 0.5659, 0.8667], ["Y", 0.7738, 0.3169, 0.9071], ["O", 0.2369, 0.0362, 0.3024], ["O", 0.3878, 0.3046, 0.0923], ["O", 0.8397, 0.7226, 0.1815], ["Y", 0.251, 0.2246, 0.6903], ["O", 0.3434, 0.5273, 0.1697], ["N", 0.9203, 0.1867, 0.0124], ["Hf", 0.7426, 0.6049, 0.8267], ["N", 0.133, 0.2681, 0.8841], ["Y", 0.7445, 0.1787, 0.6436], ["O", 0.1742, 0.417, 0.3861], ["O", 0.1335, 0.3596, 0.6198], ["O", 0.6288, 0.259, 0.7881], ["O", 0.3522, 0.6512, 0.5846], ["N", 0.7359, 0.9442, 0.0121], ["Y", 0.7717, 0.3325, 0.3186], ["Hf", 0.9849, 0.6891, 0.5544], ["Y", 0.4837, 0.3957, 0.799], ["Hf", 0.8593, 0.0609, 0.3632], ["O", 0.4293, 0.0781, 0.0378], ["Hf", 0.7256, 0.6419, 0.2902], ["O", 0.4095, 0.5247, 0.4101], ["O", 0.6168, 0.7317, 0.8602], ["N", 0.3775, 0.3882, 0.6317], ["O", 0.7253, 0.1418, 0.2619], ["Y", 0.5057, 0.3532, 0.4878], ["Hf", 0.8767, 0.8483, 0.0622], ["O", 0.6883, 0.4835, 0.9334], ["Y", 0.0142, 0.4362, 0.7479], ["N", 0.9841, 0.9104, 0.9179]]}, "structure_after_r2scan": {"lattice_angstrom": [[11.16, -0.123, 0.156], [-0.123, 11.507, 0.021], [0.156, 0.021, 11.355]], "sites_fractional": [["O", 0.6978, 0.293, 0.5148], ["N", 0.3909, 0.233, 0.841], ["Y", 0.5075, 0.6337, 0.018], ["N", 0.6032, 0.6124, 0.1876], ["Hf", 0.5123, 0.4886, 0.2673], ["Y", 0.94, 0.5858, 0.0888], ["N", 0.8398, 0.6519, 0.4766], ["Y", 0.7771, 0.4714, 0.5667], ["O", 0.8533, 0.4968, 0.2459], ["O", 0.3506, 0.7812, 0.0123], ["Hf", 0.9844, 0.7395, 0.8475], ["O", 0.7868, 0.9479, 0.4929], ["Y", 0.1483, 0.8423, 0.3586], ["O", 0.8502, 0.3365, 0.7336], ["N", 0.1089, 0.4686, 0.1486], ["Hf", 0.7641, 0.0995, 0.094], ["Hf", 0.9335, 0.9688, 0.6201], ["Hf", 0.5019, 0.204, 0.1773], ["N", 0.929, 0.5963, 0.7381], ["Hf", 0.1808, 0.8677, 0.9652], ["O", 0.6051, 0.0452, 0.752], ["Y", 0.0585, 0.2537, 0.4735], ["Y", 0.209, 0.9293, 0.6513], ["Hf", 0.0398, 0.3198, 0.0418], ["O", 0.3777, 0.9339, 0.7538], ["O", 0.6446, 0.5344, 0.6926], ["O", 0.0783, 0.0535, 0.7134], ["O", 0.4811, 0.0491, 0.2692], ["N", 0.8367, 0.7064, 0.9504], ["N", 0.1633, 0.2316, 0.1382], ["Y", 0.405, 0.7283, 0.7674], ["N", 0.1736, 0.0433, 0.9648], ["N", 0.3882, 0.2645, 0.3296], ["Hf", 0.5316, 0.1411, 0.8918], ["N", 0.0607, 0.8517, 0.5547], ["O", 0.0881, 0.6878, 0.99], ["O", 0.9248, 0.4391, 0.9623], ["O", 0.1095, 0.5927, 0.5158], ["O", 0.954, 0.2051, 0.3108], ["N", 0.8449, 0.8127, 0.6895], ["Y", 0.2218, 0.6546, 0.1418], ["Hf", 0.7236, 0.7912, 0.5391], ["Hf", 0.2702, 0.4978, 0.5357], ["Hf", 0.4908, 0.9748, 0.6261], ["N", 0.562, 0.8157, 0.6229], ["O", 0.335, 0.7743, 0.2917], ["O", 0.6315, 0.7531, 0.3928], ["Y", 0.3757, 0.9235, 0.1683], ["O", 0.2222, 0.1416, 0.5278], ["Hf", 0.3555, 0.1015, 0.4031], ["Y", 0.44, 0.7353, 0.4496], ["O", 0.4859, 0.1314, 0.5332], ["O", 0.1654, 0.8701, 0.1425], ["O", 0.1741, 0.7961, 0.7964], ["O", 0.6517, 0.489, 0.4023], ["O", 0.0857, 0.6838, 0.275], ["O", 0.8518, 0.0508, 0.7683], ["O", 0.9069, 0.128, 0.5337], ["Y", 0.7137, 0.9008, 0.8229], ["Hf", 0.0098, 0.0812, 0.8824], ["O", 0.605, 0.3423, 0.2333], ["O", 0.8853, 0.9889, 0.1821], ["O", 0.9221, 0.3912, 0.4602], ["Hf", 0.2746, 0.1957, 0.9844], ["N", 0.6343, 0.2044, 0.0295], ["O", 0.0179, 0.9801, 0.3552], ["Y", 0.0296, 0.5175, 0.3489], ["O", 0.3575, 0.9237, 0.5056], ["Hf", 0.2546, 0.3669, 0.2145], ["Y", 0.0855, 0.0551, 0.1799], ["O", 0.4069, 0.5667, 0.868], ["Y", 0.7559, 0.3348, 0.9291], ["O", 0.2463, 0.0158, 0.2897], ["O", 0.3853, 0.3033, 0.0921], ["O", 0.8465, 0.7314, 0.196], ["Y", 0.256, 0.2432, 0.6958], ["O", 0.367, 0.5217, 0.1629], ["N", 0.908, 0.1857, 0.0104], ["Hf", 0.732, 0.6173, 0.8246], ["N", 0.1263, 0.2775, 0.8859], ["Y", 0.7496, 0.1869, 0.6639], ["O", 0.1837, 0.4007, 0.3859], ["O", 0.1332, 0.3716, 0.6256], ["O", 0.6286, 0.2721, 0.7984], ["O", 0.3353, 0.655, 0.6042], ["N", 0.713, 0.9474, 0.0135], ["Y", 0.7811, 0.3274, 0.3261], ["Hf", 0.9782, 0.6902, 0.5828], ["Y", 0.4899, 0.4176, 0.7877], ["Hf", 0.863, 0.0561, 0.3585], ["O", 0.4197, 0.0818, 0.0365], ["Hf", 0.7396, 0.6356, 0.305], ["O", 0.4051, 0.534, 0.4126], ["O", 0.6002, 0.7318, 0.861], ["N", 0.3819, 0.3865, 0.624], ["O", 0.728, 0.1402, 0.2679], ["Y", 0.5068, 0.3244, 0.4839], ["Hf", 0.8508, 0.8521, 0.0656], ["O", 0.6524, 0.4999, 0.9309], ["Y", 0.0148, 0.4206, 0.7734], ["N", 0.9838, 0.9052, 0.9365]]}, "run_times": ["r²SCAN and HSE06 on the channel's crystal in our DFT code (8 atoms): 8 s on 16 vCPUs (Intel Xeon).", "melt, quench and vibrations of the glass with PET-MAD, 6 runs (101 atoms): 1,711 to 2,421 s each on 4 vCPUs (AMD EPYC).", "r²SCAN relaxation of the glass in our DFT code, 6 runs (101 atoms): 161 to 929 s each on 16 vCPUs (AMD EPYC, Intel Xeon).", "levels of the glass in our DFT code, once with HSE06 and twice with dielectric-dependent PBE0, 6 runs (101 atoms): 604 to 1,437 s each on 16 vCPUs (AMD EPYC, Intel Xeon).", "melt and quench of the insulator on the channel with PET-MAD, 10 runs (274 atoms): 1,039 to 1,547 s each on 16 vCPUs (AMD EPYC).", "r²SCAN relaxation of the stack in our DFT code, 10 runs (370 atoms): 258 to 1,204 s each on 16 vCPUs (Intel Xeon)."]}